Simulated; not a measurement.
{"formula": "Mg3FeAl8Si10O36", "space_group": "C2", "property": "a calculation that gave no result", "of": {"calculation": "a slab", "settings": {"faces": 3, "most_electrons": 3000, "hybrid_electrons": 1650, "states": true, "thickness": 12, "hybrid": true}, "face": "(1 3 0)", "cut": "2 of 2"}, "method": {"name": "a slab, for the crystal as relaxed in r²SCAN+U (U = 2.5 eV on Fe)", "program": "dft"}, "notes": ["The remaining notes are on the crystal's structure and ground state.", "In our tests on oxides, the gap in r²SCAN with a U missed measured ones by 0.5 eV on average, and was about as often too wide as too narrow.", "r²SCAN+U can choose the wrong magnetic order, or give one to a crystal that really has none."], "caution": "Some of these results are doubtful; see the notes after them.", "structure": {"cell": {"a": 9.755, "b": 17.137, "c": 9.352, "beta": 89.9}, "sites": [["Mg", "2a", 0, 0.0002, 0], ["Mg", "2a", 0, 0.3251, 0], ["Mg", "2b", 0, 0.3253, 0.5], ["Fe", "2b", 0, -0.0002, 0.5], ["Al", "4c", 0.1917, 0.2133, 0.7506], ["Al", "4c", 0.1923, 0.1122, 0.2495], ["Al", "4c", 0.247, 0.412, 0.5005], ["Al", "4c", 0.2508, 0.4122, 1.0003], ["Si", "2a", 0, 0.1627, 0], ["Si", "2b", 0, 0.1645, 0.5], ["Si", "4c", 0.0789, 0.4699, 0.7518], ["Si", "4c", 0.0779, 0.8543, 0.2496], ["Si", "4c", 0.236, 0.5274, 0.2486], ["Si", "4c", 0.2378, 0.7979, 0.7497], ["O", "4c", 0.0773, 0.4998, 0.2438], ["O", "4c", 0.0803, 0.8278, 0.7485], ["O", "4c", 0.0831, 0.1004, 0.0993], ["O", "4c", 0.083, 0.2263, 0.6002], ["O", "4c", 0.0838, 0.2252, 0.9016], ["O", "4c", 0.0864, 0.1026, 0.4031], ["O", "4c", 0.1006, 0.415, 0.61], ["O", "4c", 0.1039, 0.4147, 0.8922], ["O", "4c", 0.1023, 0.9097, 0.1091], ["O", "4c", 0.1055, 0.9073, 0.3928], ["O", "4c", 0.1876, 0.539, 0.7502], ["O", "4c", 0.1835, 0.7838, 0.2473], ["O", "4c", 0.1895, 0.3362, 0.1089], ["O", "4c", 0.188, 0.3354, 0.392], ["O", "4c", 0.1889, 0.9888, 0.8917], ["O", "4c", 0.1972, 0.9887, 0.6077], ["O", "4c", 0.2514, 0.6189, 0.2497], ["O", "4c", 0.2478, 0.706, 0.7515]], "relaxed_in": "r²SCAN+U (U = 2.5 eV on Fe)", "starting_structure": "a calculated one from the Materials Project"}, "ground_state": {"method": "r²SCAN+U", "program": "dft", "energy_above_hull_meV_per_atom": 3, "magnetic_order": "ferromagnetic", "kind_of_order_is_decided_in_this_method": false}, "notes_on_the_results": {"notes": ["Those differ slightly, which adds to the error of any difference between the runs, and can by itself fail a check.", "The slab of (1 3 0) gave no values. A run needed more time or memory than it was given.", "The remaining notes are on the crystal's structure and ground state.", "The magnetic order is undecided, since the lowest states are too close to rank with confidence. The spins lie 9.4 Å or more apart and hardly couple, so they would be paramagnetic at all but the lowest temperatures."]}, "run_times": {"this_calculation": ["The learned potential PET-OMat, first guess at the structure, which DFT may not use (58 atoms): 18 s on 4 vCPUs (AMD EPYC).", "The learned potential PET-OMat, screening and relaxations of candidate slabs, 10 runs: from 7 s (at most 96 atoms) to 21 min (at most 200 atoms, 12 faces) on 16 vCPUs, summing to 40 min.", "r²SCAN+U single point, 20 runs (spin-polarised): from 21 s (58 atoms, 3×3×3 k-mesh) to 69 min (290 atoms, 6 k-points, cell with vacuum) on 16 vCPUs, summing to 3.3 h.", "r²SCAN+U single point, 6 runs (spin-polarised, cell with vacuum): from 19 min (174 atoms, 24 k-points) to 2.6 h (290 atoms, 24 k-points) on 32 vCPUs, summing to 5.7 h.", "r²SCAN+U relaxation in a fixed cell, with its SCF unconverged (174 atoms, 2 k-points, spin-polarised, cell with vacuum, 5 steps): 64 min on 32 vCPUs (Intel Xeon).", "r²SCAN+U relaxation in a fixed cell (174 atoms, 2 k-points, spin-polarised, cell with vacuum, 24 steps): 7.8 h on 32 vCPUs (Intel Xeon).", "r²SCAN+U relaxation in a fixed cell, 5 runs (spin-polarised): from 64 s (58 atoms, 24 k-points, 5 steps) to 8.2 min (174 atoms, 6 k-points, cell with vacuum, 11 steps) on 16 vCPUs, summing to 19 min.", "r²SCAN+U single point, with its SCF unconverged, 2 runs (290 atoms, 6 k-points, spin-polarised, cell with vacuum): 2.1 to 2.9 h each on 32 vCPUs (Intel Xeon).", "r²SCAN+U single point, out of memory (290 atoms, 6 k-points, spin-polarised, cell with vacuum): 53 s on 32 vCPUs (Intel Xeon).", "r²SCAN+U single point with band energies, 3 runs (spin-polarised): from 22 s (58 atoms, 12 k-points, bands at 1 k-point) to 14 min (174 atoms, 9 k-points, bands at 14 k-points, cell with vacuum) on 16 vCPUs (Intel Xeon), summing to 15 min.", "HSE06 single point with band energies (58 atoms, 8 k-points, bands at 1 k-point, spin-polarised): 2.1 min on 32 vCPUs (Intel Xeon).", "Together these used 705 vCPU-hours."]}}